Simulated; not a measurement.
{"guest": "Br", "face": "Mo₃Si(110)", "about": "Br in place of Mo, from the face inwards. That bears on whether it gathers at the face of a growing film of Mo3Si, or is buried in it. The face was cut from the crystal with a = 4.89 Å, with Si outermost.", "method": "Plane-wave PAW DFT in VASP 6.6.1, with its usual datasets at 450 eV. rev-vdW-DF2 made the structures, from the proposals of the learned potential PET-MAD. RPBE, BEEF-vdW and r²SCAN+rVV10 are single points on those, with all lengths scaled to each one's own lattice. The face is an ideal one, in a small cell with no other defect, and energies are electronic unless they say otherwise. The slab is Mo36Si16, 10.1 Å thick with its lowest 16 atoms held, in a cell of 0.68 nm² by 23.9 Å. Its k-mesh is 3×3 for structures and 4×4 shifted for energies, which are extrapolated from a Gaussian smearing of 0.2 eV, and have a dipole correction. The slab's runs have no spin, and each state was tested for a magnet from one start in rev-vdW-DF2. Against rev-vdW-DF2's, lengths are +0.8% in RPBE, +0.4% in BEEF-vdW, -0.2% in r²SCAN+rVV10. The guest is counted from HBr less ½ H2, in the gas, and the atom that it replaces from solid Mo, which needn't be in equilibrium with this compound.", "search": "One Mo atom was replaced in each of 4 of its planes. At each site, PET-MAD relaxed 32 starts up to 1.5 Å off the site, and DFT the lowest one or two that stayed within 2.4 Å of it and left the other atoms on theirs. Any structure in which whole planes of the film had slid was set aside, even if lower, since these values are for the unfaulted film. The guest may be lower between the atoms, on top of the face, or where a neighbour has filled the site, none of which is sought here, and nor is any barrier.", "known_errors": ["Our check against measurements, mostly quoted ones, had only lone atoms in pure metals, with no halogen and only two on a lattice site. It added the interstitials' zero-point energies. For the deepest H's energy against the enthalpy of solution in the bulk, in 14 cases (H), rev-vdW-DF2 was off by a mean 0.11 eV (24% of their mean size), and by 21% in the changes between them, which met our mark. The first figure is 42% in RPBE, 52% in BEEF-vdW and 23% in r²SCAN+rVV10. For the face's state against the deepest, beside the enthalpy of segregation, in 15 cases (C, S, Si and H), rev-vdW-DF2 was off by a mean 0.29 eV (23% of their mean size), and by 56% in the changes between them, which missed our mark. The first figure is 25% in RPBE, 25% in BEEF-vdW and 30% in r²SCAN+rVV10. Those on a lattice site were off by 0.70 eV (50%) and 0.75 eV (79%), against measurements that we had marked beforehand as weak.", "In random samples, the differences between a case's states and tops moved by a mean 0.01 eV (1% of their mean size) and at most 0.10 eV, in 174 cases, with two more k-points each way in rev-vdW-DF2. Lone atoms' formation energies then moved by a mean 0.01 eV (1% of their mean size) and at most 0.14 eV, in 171 cases. The Bader charges' grid wasn't tested.", "Our DFT code, a second code with its own datasets, differed on the energies between states and tops by a mean 0.02 eV (1% of their mean size) and at most 0.14 eV, in 122 cases, and in r²SCAN+rVV10 by a mean 0.02 eV (1% of their mean size) and at most 0.15 eV, in 122 cases. It didn't repeat the formation energies.", "On lattice sites, a larger slab moved those differences in rev-vdW-DF2 by a mean 0.11 eV (13% of their mean size) and at most 0.53 eV, in 18 cases, and the formation energies by a mean 0.09 eV (5% of their mean size) and at most 0.59 eV, in 20 cases.", "Between the atoms, a larger slab moved those differences in rev-vdW-DF2 by a mean 0.08 eV (4% of their mean size) and at most 0.37 eV, in 9 cases, and the formation energies by a mean 0.05 eV (4% of their mean size) and at most 0.20 eV, in 9 cases.", "With three times the starts, on the same potential, 1 of 119 states and 1 of 15 tops were new or over 0.05 eV lower."], "sites": [{"site_under_the_outermost_atoms_Å": 0.6, "the_guest_lies": "beside or over the vacancy, rather than in it", "formation_energy_eV": {"rev-vdW-DF2": 0.94, "RPBE": 1.56, "BEEF-vdW": 1.26, "r²SCAN+rVV10": 1.24, "range": "0.62 eV, 50% of their mean size", "signs": "agree"}, "energy_over_that_at_4.1_Å_eV": {"rev-vdW-DF2": -3.55, "RPBE": -3.65, "BEEF-vdW": -3.69, "r²SCAN+rVV10": -3.86, "range": "0.31 eV, 8% of their mean size", "signs": "agree"}, "in_rev-vdW-DF2": {"move_off_the_site_Å": 2.03, "height_over_the_clean_face's_outermost_atoms_Å": 0.74, "nearest_neighbours_Å": {"Mo": [2.78, 2.79], "Si": [2.79, 2.81, 3.0]}, "bader_charge_e": -0.44, "largest_move_of_a_film_atom_Å": 0.14, "it_and_its_neighbours_Å": "Br 0.00 0.00 0.74; Mo 1.51 0.43 -1.55; Mo 0.08 -1.58 -1.55; Si 0.68 2.59 -0.06; Si -2.22 -1.52 -0.06; Si 2.36 -1.68 -0.03"}}, {"site_under_the_outermost_atoms_Å": 1.5, "the_guest_lies": "beside or over the vacancy, rather than in it", "formation_energy_eV": {"rev-vdW-DF2": 1.79, "RPBE": 2.39, "BEEF-vdW": 2.09, "r²SCAN+rVV10": 2.11, "range": "0.60 eV, 29% of their mean size", "signs": "agree"}, "energy_over_that_at_4.1_Å_eV": {"rev-vdW-DF2": -2.7, "RPBE": -2.82, "BEEF-vdW": -2.86, "r²SCAN+rVV10": -2.99, "range": "0.29 eV, 10% of their mean size", "signs": "agree"}, "in_rev-vdW-DF2": {"move_off_the_site_Å": 1.73, "height_over_the_clean_face's_outermost_atoms_Å": 0.2, "nearest_neighbours_Å": {"Si": [2.55, 2.55], "Mo": [2.85, 2.86, 3.02, 3.02]}, "bader_charge_e": -0.53, "largest_move_of_a_film_atom_Å": 0.37, "it_and_its_neighbours_Å": "Br 0.00 0.00 0.20; Si 0.94 -2.36 0.04; Si -0.94 2.36 0.04; Mo -1.28 -1.86 -1.54; Mo 1.27 1.86 -1.55; Mo 2.86 -0.53 -0.59; Mo -2.87 0.53 -0.59"}}, {"site_under_the_outermost_atoms_Å": 2.4, "the_guest_lies": "in the site", "formation_energy_eV": {"rev-vdW-DF2": 4.58, "RPBE": 5.33, "BEEF-vdW": 5.04, "r²SCAN+rVV10": 5.23, "range": "0.75 eV, 15% of their mean size", "signs": "agree"}, "energy_over_that_at_4.1_Å_eV": {"rev-vdW-DF2": 0.09, "RPBE": 0.12, "BEEF-vdW": 0.09, "r²SCAN+rVV10": 0.13, "range": "0.04 eV, 37% of their mean size", "signs": "agree"}, "in_rev-vdW-DF2": {"move_off_the_site_Å": 0.42, "height_over_the_clean_face's_outermost_atoms_Å": -2.5, "nearest_neighbours_Å": {"Mo": [2.43, 2.66, 2.67, 2.67, 2.84, 2.84], "Si": [2.54, 2.74]}, "bader_charge_e": -0.6, "largest_move_of_a_film_atom_Å": 0.32, "it_and_its_neighbours_Å": "Br 0.00 0.00 -2.50; Mo 1.01 -0.71 -0.40; Si 1.94 -1.37 -3.40; Mo -1.78 1.26 -4.01; Mo 2.26 1.41 -2.33; Mo -0.58 -2.60 -2.33; Si -1.10 0.78 -0.11; Mo 0.99 0.81 -5.03; Mo -0.43 -1.20 -5.03"}}, {"site_under_the_outermost_atoms_Å": 4.1, "the_guest_lies": "in the site", "formation_energy_eV": {"rev-vdW-DF2": 4.49, "RPBE": 5.21, "BEEF-vdW": 4.95, "r²SCAN+rVV10": 5.1, "range": "0.72 eV, 15% of their mean size", "signs": "agree"}, "in_rev-vdW-DF2": {"move_off_the_site_Å": 0.6, "height_over_the_clean_face's_outermost_atoms_Å": -4.17, "nearest_neighbours_Å": {"Mo": [2.46, 2.51, 2.57, 2.68, 2.74], "Si": [2.61, 2.85, 2.97]}, "bader_charge_e": -0.61, "largest_move_of_a_film_atom_Å": 0.41, "it_and_its_neighbours_Å": "Br 0.00 0.00 -4.17; Mo -1.81 0.54 -5.75; Mo 1.03 -1.45 -2.39; Mo 1.01 1.66 -5.85; Si 1.93 1.34 -3.04; Mo -0.42 2.64 -4.06; Mo 2.44 -0.95 -4.99; Si 0.30 -0.98 -6.82; Si -2.58 1.10 -3.17"}}], "doubts": ["Some of these results are doubtful; see the notes after them."], "notes_on_the_results": {"doubts": ["The state at 0.6 Å isn't the lowest that was found. A structure with the guest over 2.4 Å from the site lies 0.55 eV lower, in rev-vdW-DF2 on the structures' mesh, and such structures weren't sought for themselves.", "The state at 1.5 Å isn't the lowest that was found. A structure with the guest over 2.4 Å from the site lies 0.66 eV lower, in rev-vdW-DF2 on the structures' mesh, and such structures weren't sought for themselves.", "The state at 2.4 Å isn't the lowest that was found. A structure with one of the film's atoms moved by over 1.5 Å lies 1.83 eV lower, in rev-vdW-DF2 on the structures' mesh, and such structures weren't sought for themselves."]}, "run_times": ["rev-vdW-DF2 single points on a crystal at several volumes in VASP, 2 runs (1 to 8 atoms): 353 to 710 s each on 16 vCPUs (AMD EPYC).", "RPBE single points on a crystal at several volumes in VASP, 2 runs (1 to 8 atoms): 25 to 120 s each on 16 vCPUs (AMD EPYC).", "BEEF-vdW single points on a crystal at several volumes in VASP, 2 runs (1 to 8 atoms): 420 to 517 s each on 16 vCPUs (AMD EPYC, Intel Xeon).", "r²SCAN+rVV10 single points on a crystal at several volumes in VASP, 2 runs (1 to 8 atoms): 94 to 455 s each on 16 vCPUs (AMD EPYC).", "a search with the learned potential PET-MAD, 5 runs (52 atoms): 41 to 87 s each on 16 vCPUs (AMD EPYC, Intel Xeon).", "rev-vdW-DF2 relaxation of a slab in VASP, with the learned potential PET-MAD choosing the steps, 13 runs (52 atoms): 566 to 3,221 s each on 16 vCPUs (AMD EPYC, Intel Xeon).", "rev-vdW-DF2 single point on a slab in VASP, with Bader's charges by critic2, 5 runs (52 atoms): 650 to 983 s each on 16 vCPUs (AMD EPYC).", "RPBE, BEEF-vdW and r²SCAN+rVV10 single points on a slab in VASP, 5 runs (52 atoms): 1,840 to 3,242 s each on 16 vCPUs (AMD EPYC).", "rev-vdW-DF2 test for spin in VASP, 5 runs (52 atoms): 1,137 to 2,478 s each on 16 vCPUs (AMD EPYC).", "rev-vdW-DF2 relaxation of a molecule, and its single points in four functionals, in VASP, 2 runs (2 atoms): 132 to 145 s each on 16 vCPUs (AMD EPYC)."]}